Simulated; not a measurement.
{"formula": "SiC", "crystal": "4H-SiC", "space_group": "P6_3mc", "property": "how much a point defect lowers the lattice thermal conductivity", "of": {"defect": "a vacancy on Si's site", "site": "2b (0.3333, 0.6667, 0.25)", "charge": 2, "unpaired_electrons": 0, "masses_amu": {"Si": 28.1}, "1e20_per_cm3_as_percent_of_the_atoms": 0.1}, "series": ["Defects on Si's site in 4H-SiC, at a charge of +2, as scatterers of heat", "A vacancy on Si's site in 4H-SiC, at 2b (0.3333, 0.6667, 0.25), at each charge, as a scatterer of heat", "A vacancy on Si's site in different crystals, at a charge of +2, as a scatterer of heat"], "method": {"programs": "VASP 6.6.1 for the forces, phono3py 4.13 for three-phonon scattering and the Boltzmann equation, FourPhonon 1.3 for four-phonon scattering, and our own scripts for the sum over the three lowest branches, isotope scattering (by Tamura's formula), relaxations, force constants and T-matrix", "steps": ["The defect was relaxed in r²SCAN from only 3 starting structures, which ended within 0.01 eV of each other, and the lowest was kept, so a lower structure may have been missed. Its charge and spin were chosen to give a closed shell, and we haven't checked that this charge is the stable one at any Fermi level.", "It was relaxed in r²SCAN in supercells of 72 and 256 sites, and from r²SCAN's structure in HSE06 and in PBEsol in 72, each at that method's own lattice constants, in a uniform background charge. Since one k-point can distort a defect in the small supercell, r²SCAN relaxed it there with 3 symmetric ones, and the force that one alone then leaves was taken out of the other two methods' relaxations. Its distances and stretching constants are given for the large supercell in r²SCAN, and for the small one in the other two.", "In each of those, force constants were calculated for the first neighbours of the vacant site, and for any far-moved or spin-bearing atoms and their neighbours, by moves of ±0.02 Å, with symmetry used for equivalent atoms. In r²SCAN's small supercell that was done for the nearest 16 atoms, out to about the second neighbours, and every method takes the outer ones' part from there. HSE06 and PBEsol take the change from the small supercell to the large one from r²SCAN. Further out, to about 8 Å, the change in the force constants comes from the defect's strain and the pure crystal's third-order constants.", "Each phonon's rate of scattering is the T-matrix's, which holds to all orders for one defect in an endless crystal (after Mingo and others, 2010). It's averaged over the defect's orientations, multiplied by the concentration, and added to the phonon's other rates. A rate that is given for a frequency is a weighted mean over the phonons within about 12% of it, each scaled to it as the fourth power (or within about 20% and as the square, for the pure crystal's). So near a sharp resonance it can be far from the rate at that very frequency. Mass and bonds interfere, so their separate parts don't add up to the whole. A resonance here is a frequency at which one scattering channel's phase shift rises through an odd multiple of π/2, where that channel scatters as strongly as it can. It may be sharp or very broad, and is counted only if the shift goes on by at least 0.1π before it falls back. The shifts are found with the crystal's spectrum smoothed over about 0.2% of its highest frequency, so a resonance that needs a sharper feature of that spectrum, such as a flat band's edge, isn't counted. In 200 tests on coarser grids of frequencies and wavevectors, 96% gave the same result within 3%. In the others the lowest resonance moved by up to 60%, or was found on only one grid.", "The pure crystal was relaxed in each method, at 0 K and with no thermal expansion. HSE06's was relaxed in r²SCAN with the hybrid's change in the forces and stress added, as found in a supercell of 72 atoms.", "Its harmonic force constants come from moving each atom by ±0.02 Å, in r²SCAN in a supercell of 256 atoms. HSE06's and PBEsol's are those, plus the method's own difference from r²SCAN in 72 atoms. Each supercell has one k-point, away from Γ, and a cutoff of 420 eV. The dipoles' long-range part has VASP's Born charges in PBEsol, and the electronic permittivity in r²SCAN from our DFT code. It's multiplied by 1.02 in HSE06 and 0.92 in PBEsol, as fitted to their distant force constants.", "Its third- and fourth-order constants were fitted to the forces in small, randomly shaken supercells, in r²SCAN and in PBEsol. HSE06 has no fit of its own. It takes r²SCAN's, with the third order multiplied by 1.03, the ratio of the two methods' cubic forces in one shaken supercell.", "The conductivity is the lattice's alone, with three-phonon, four-phonon and natural isotope scattering, and is a mean over directions unless one is named. Relaxation times were summed over a mesh of 3,703 wavevectors, except in the three lowest branches, which our own script summed over 6,000 distinct ones that crowd towards Γ. There the three- and four-phonon rates are interpolated, with the three-phonon ones near Γ calculated on meshes two and four times as fine. For longer waves than were calculated, both are taken to fall as the square of the frequency. What the full solution of the Boltzmann equation adds to the relaxation times' result was taken from a mesh of 1,125 wavevectors, and the tunnelling between branches was added."], "known_error": "This method missed our pass mark against measurements at 300 K. For 11 impurities that give few free carriers, r²SCAN's added thermal resistivity is typically off by a factor of 1.6, either way, where the mark was 1.5. The worst three are off by 2.5 to 3, and the conductivity itself typically by 22%. Of 21 pairs of their samples that differ clearly, 15 are in the right order. A twelfth impurity gave no result. It's much worse for dopants that give free carriers. For five in Si, 3C-SiC and GaN, the measured added resistivity is typically four times r²SCAN's, and can be far more, probably because the carriers' own scattering is left out. So these values aren't those of a crystal with that many free carriers. The change in the force constants is cut off beyond the nearest atoms, in every method alike. Against r²SCAN's own forces for a frozen sound wave, on ten dopants, that put the bonds' part of the scattering off by about 10% in the middle of the acoustic band, and by a typical factor of 1.5 (2.7 at worst) at the lowest frequencies tested, either way. Against published calculations of 12 defects, r²SCAN's added resistivity is within 40% for nine. For three shallow dopants it's about two to four times smaller than theirs, which we haven't explained."}, "results": {"r²SCAN": {"mean_conductivity_at_300_K_without_free_carriers_W_per_m_K": {"pure": 412, "1e17 per cm³": 410, "1e18 per cm³": 395, "1e19 per cm³": 299, "1e20 per cm³": 128, "1e21 per cm³": 36.2}, "defects_per_cm3_that_lower_it_by": {"a tenth": 2.6e+18, "half": 3.3e+19}, "with_1e20_defects_per_cm3": {"fall_at_300_K_percent": 69, "added_thermal_resistivity_at_300_K_m_K_per_kW": 5.4, "other_conductivities_W_per_m_K": {"across c, at 300 K": {"pure": 438, "with_defects": 130}, "along c, at 300 K": {"pure": 360, "with_defects": 123}, "at 200 K": {"pure": 898, "with_defects": 190}, "at 400 K": {"pure": 260, "with_defects": 100}, "at 600 K": {"pure": 150, "with_defects": 73.2}, "with boundaries that limit free paths to 20 nm, at 300 K": {"pure": 32.1, "with_defects": 21.0}, "with boundaries that limit free paths to 100 nm, at 300 K": {"pure": 93.8, "with_defects": 38.7}, "with boundaries that limit free paths to 1000 nm, at 300 K": {"pure": 233, "with_defects": 64.2}}, "below_which_half_of_the_heat_is_carried_by_relaxation_times_at_300_K": {"frequency_THz": {"pure": 5.1}, "free_path_nm": {"pure": 700}}, "mean_scattering_rates_of_phonons_at_300_K_per_ns": {"2 THz": {"in_the_pure_crystal": 1.9}, "3 THz": {"in_the_pure_crystal": 6.6}, "4 THz": {"in_the_pure_crystal": 6.6}, "6 THz": {"in_the_pure_crystal": 22}, "12 THz": {"in_the_pure_crystal": 100}}}, "lowest_resonance": {"frequency_THz": 12}, "the_neighbours_of_the_empty_site": [{"to": "4 C", "distance_Å": 2.11}], "Si's_neighbours_in_the_pure_crystal": [{"to": "4 C", "distance_Å": 1.89, "stretching_constant_eV_per_Å2": 10.0}]}, "HSE06": {"mean_conductivity_at_300_K_without_free_carriers_W_per_m_K": {"pure": 454, "1e17 per cm³": 451, "1e18 per cm³": 429, "1e19 per cm³": 310, "1e20 per cm³": 125, "1e21 per cm³": 34.7}, "defects_per_cm3_that_lower_it_by": {"a tenth": 2e+18, "half": 2.6e+19}, "with_1e20_defects_per_cm3": {"fall_at_300_K_percent": 72, "added_thermal_resistivity_at_300_K_m_K_per_kW": 5.8, "other_conductivities_W_per_m_K": {"across c, at 300 K": {"pure": 482, "with_defects": 127}, "along c, at 300 K": {"pure": 396, "with_defects": 121}, "at 200 K": {"pure": 973, "with_defects": 181}, "at 400 K": {"pure": 287, "with_defects": 99.4}, "at 600 K": {"pure": 165, "with_defects": 73.9}, "with boundaries that limit free paths to 20 nm, at 300 K": {"pure": 33.0, "with_defects": 21.3}, "with boundaries that limit free paths to 100 nm, at 300 K": {"pure": 98.2, "with_defects": 38.6}, "with boundaries that limit free paths to 1000 nm, at 300 K": {"pure": 251, "with_defects": 62.3}}, "below_which_half_of_the_heat_is_carried_by_relaxation_times_at_300_K": {"frequency_THz": {"pure": 5.1}, "free_path_nm": {"pure": 820}}, "mean_scattering_rates_of_phonons_at_300_K_per_ns": {"3 THz": {"in_the_pure_crystal": 6.0}, "4 THz": {"in_the_pure_crystal": 5.9}, "6 THz": {"in_the_pure_crystal": 20}, "12 THz": {"in_the_pure_crystal": 91}}}, "lowest_resonance": {"frequency_THz": 7.7}, "the_neighbours_of_the_empty_site": [{"to": "3 C", "distance_Å": 2.12}, {"to": "1 C", "distance_Å": 2.15}], "Si's_neighbours_in_the_pure_crystal": [{"to": "4 C", "distance_Å": 1.88, "stretching_constant_eV_per_Å2": 10.5}]}, "PBEsol": {"mean_conductivity_at_300_K_without_free_carriers_W_per_m_K": {"pure": 415, "1e17 per cm³": 412, "1e18 per cm³": 394, "1e19 per cm³": 290, "1e20 per cm³": 120, "1e21 per cm³": 34.1}, "defects_per_cm3_that_lower_it_by": {"a tenth": 2.2e+18, "half": 2.9e+19}, "with_1e20_defects_per_cm3": {"fall_at_300_K_percent": 71, "added_thermal_resistivity_at_300_K_m_K_per_kW": 5.9, "other_conductivities_W_per_m_K": {"across c, at 300 K": {"pure": 440, "with_defects": 122}, "along c, at 300 K": {"pure": 363, "with_defects": 117}, "at 200 K": {"pure": 888, "with_defects": 175}, "at 400 K": {"pure": 262, "with_defects": 94.7}, "at 600 K": {"pure": 151, "with_defects": 69.9}, "with boundaries that limit free paths to 20 nm, at 300 K": {"pure": 31.6, "with_defects": 20.4}, "with boundaries that limit free paths to 100 nm, at 300 K": {"pure": 92.0, "with_defects": 37.1}, "with boundaries that limit free paths to 1000 nm, at 300 K": {"pure": 230, "with_defects": 60.8}}, "below_which_half_of_the_heat_is_carried_by_relaxation_times_at_300_K": {"frequency_THz": {"pure": 4.9}, "free_path_nm": {"pure": 850}}, "mean_scattering_rates_of_phonons_at_300_K_per_ns": {"3 THz": {"in_the_pure_crystal": 6.0}, "4 THz": {"in_the_pure_crystal": 5.8}, "6 THz": {"in_the_pure_crystal": 23}, "8 THz": {"in_the_pure_crystal": 35}, "12 THz": {"in_the_pure_crystal": 100}}}, "lowest_resonance": {"frequency_THz": 7.4}, "the_neighbours_of_the_empty_site": [{"to": "4 C", "distance_Å": 2.13}], "Si's_neighbours_in_the_pure_crystal": [{"to": "4 C", "distance_Å": 1.89, "stretching_constant_eV_per_Å2": 10.1}]}}, "structure": {"host": {"cell_in_Å": {"r²SCAN": {"a": 3.076, "c": 10.071}, "HSE06": {"a": 3.069, "c": 10.048}, "PBEsol": {"a": 3.079, "c": 10.08}}, "sites_in_r²SCAN": [["Si", "2a", 0.0, 0.0, 0.0], ["Si", "2b", 0.3333, 0.6667, 0.25], ["C", "2a", 0.0, 0.0, 0.1874], ["C", "2b", 0.3333, 0.6667, 0.4381]], "starting_structure": "a calculated one from the Alexandria database"}, "nearby_atoms_in_r²SCAN_in_Å_from_the_empty_site_with_x_along_a_and_y_in_the_plane_of_a_and_b": [["C", 0.0, -1.99, -0.71], ["C", -1.72, 0.99, -0.71], ["C", 1.72, 0.99, -0.71], ["C", 0.0, 0.0, 2.12], ["Si", -1.52, 2.69, 0.02], ["Si", 1.57, -2.66, 0.02], ["Si", 3.09, -0.03, 0.02], ["Si", 1.52, 2.69, 0.02], ["Si", -3.09, -0.03, 0.02], ["Si", -1.57, -2.66, 0.02], ["Si", 0.0, -1.76, -2.56], ["Si", 0.0, -1.82, 2.51], ["Si", -1.52, 0.88, -2.56], ["Si", -1.57, 0.91, 2.51], ["Si", 1.52, 0.88, -2.56], ["Si", 1.57, 0.91, 2.51]]}, "notes": {"on all the methods": ["These values are for this defect alone, spread at random, with no clusters or precipitates. The higher concentrations may be far more than the crystal can dissolve.", "A charged defect comes with free carriers or with other defects that balance its charge, and their own scattering is left out, as is any heat that carriers conduct. For a shallow dopant, the free carriers can scatter more than the dopant does.", "The charge's pull on the ions is included only within the supercell. In 16 tests in r²SCAN, carrying it on to 11 Å by Coulomb's law typically raised the added resistivity by about 10% (from −4 to +21%), so it's probably a little low here, unless other charges screen that pull. The rates at the lowest frequencies typically rose by half, and at most nearly threefold, while some others fell. In 56 more tests it moved the lowest resonance by over 10% in about a tenth, and at most by a factor of two.", "Spin–orbit coupling is left out.", "In r²SCAN, the added resistivity at 1e20 per cm³ changes by 4% without the finest mesh of wavevectors, by relaxation times, and by 31% if the second neighbours' own force constants come from the strain alone. So the change in the bonds reaches far, and some of it probably lies beyond the atoms that were moved.", "In the small supercell, one k-point leaves a force of up to 0.24 eV/Å in r²SCAN on the structure that was relaxed with several. So the defect feels its periodic images strongly there, and the other methods' differences from r²SCAN are less sure.", "The pure crystal's own force constants and scattering rates were calculated once beforehand, in 392 core-hours, which the runs below leave out.", "VASP prints its BRMIX warning once in a charged cell's first, rough run, since that starts from neutral atoms' density. That one is harmless."], "on r²SCAN": ["Its highest filled level lies only 0.18 eV below the lowest empty one of that spin. The force constants are sensitive to that gap, and phonons may also scatter by exciting the electrons, which is left out.", "Left free, it lost some of the symmetry of r²SCAN's structure in the small supercell, but gained only 4 meV by that. The single k-point lacks that symmetry too and is the likely cause, so it was relaxed again with the symmetry held, and that is the structure used."], "on PBEsol": ["Its highest filled level lies only 0.35 eV below the lowest empty one of that spin. The force constants are sensitive to that gap, and phonons may also scatter by exciting the electrons, which is left out."]}, "run_times": ["r²SCAN relaxation in VASP, 5 runs (71 to 255 atoms): 519 to 1,596 s each on 32 vCPUs (AMD EPYC, Intel Xeon).", "r²SCAN relaxation in VASP (71 atoms): 61 s on 16 vCPUs (AMD EPYC).", "r²SCAN force constants in VASP (71 atoms): 708 s on 16 vCPUs (Intel Xeon).", "the change in the force constants, and the supercell's stability, 4 runs: 2 s each on 4 vCPUs (AMD EPYC).", "r²SCAN force constants in VASP, 2 runs (255 atoms): 1,972 to 3,645 s each on 32 vCPUs (AMD EPYC, Intel Xeon).", "the change in the force constants, matched between the supercells, 3 runs: 1 to 2 s each on 4 vCPUs (Intel Xeon).", "the T-matrix, and the Boltzmann equation in phono3py, 3 runs: 216 to 368 s each on 16 vCPUs (AMD EPYC, Intel Xeon).", "the scattering's phase shifts, for any resonances, 3 runs: 67 to 88 s each on 16 vCPUs (AMD EPYC, Intel Xeon).", "HSE06 relaxation in VASP (71 atoms): 283 s on 16 vCPUs (Intel Xeon).", "HSE06 force constants in VASP (71 atoms): 729 s on 16 vCPUs (AMD EPYC).", "PBEsol relaxation in VASP (71 atoms): 85 s on 16 vCPUs (AMD EPYC).", "PBEsol force constants in VASP (71 atoms): 205 s on 16 vCPUs (Intel Xeon)."]}